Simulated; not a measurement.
{"material": "amorphous Sn₄₃In₃₉Ga₁₈ oxide", "family": "amorphous oxide semiconductors", "design": {"base": "Sn", "second": "In", "second_percent": 39, "third": "Ga", "third_percent": 18, "fourth": null, "fourth_percent": 0}, "nominal_atomic_percent": {"Ga": 6.63, "In": 14.36, "O": 63.17, "Sn": 15.84}, "method": "The learned potential PET-MAD-S 1.6 cooled 6 melts of about 101 atoms (starting temperature 3200 to 4100 K) at 71 to 240 K/ps, with its pressure corrected to DFT's, to 45% of their starting temperature, and then to 300 K in a few ps. r²SCAN+rVV10 then relaxed each glass's atoms and volume at 0 K. Springs kept the hot anions from pairing. So fast a quench leaves more disorder than a real glass has, and the composition may really crystallise or unmix. VASP then calculated the cells in r²SCAN+rVV10 at one k-point, without spin. A cell counts as relaxed if no force is over 0.15 eV/Å. A learned potential proposes how the ions follow a strain or a field, and directions in which it slides are pinned. That can leave one cell's modulus a fifth too high. The moduli are Voigt's averages, an upper bound. Neighbours are counted within 1.32 times the cation's usual distance to its three nearest anions, and their means are over the cations. The mean bond length averages each kind of bond's median. The formation energy is from the elements' crystals and molecules, whose runs had their own cutoff and k-meshes, with no correction. The electrons' responses are plain r²SCAN's. ε∞ is from our DFT code, by perturbation theory on a 3×3×3 mesh, with the cells as VASP had relaxed them. The ions' part of κ is VASP's, with Born charges from a finite field at one k-point. The spectrum is VASP's, of independent electrons on a 3×3×3 mesh, with the empty bands raised by HSE06's shift. Tauc's line is fitted where α is 30,000 to 200,000 per cm, and no gap is given where it ends well below the cells' lowest transitions. The index is at 633 nm, from our DFT code's ε∞, with that spectrum's dispersion.", "check_against_measurements": {"summary": "Against measurements on dense films and bulk glasses of oxides and oxynitrides, this method's mean error, and its root-mean-square error in a change, were: density 1% low and 5% (45 cases); Young's modulus 18% low and 21% (29 cases); index 1% high and 3% (34 cases); dielectric constant κ 3% low and 37% (76 cases); Tauc gap 13% low and 23% (31 cases, and 1 with no value). Over amorphous materials of all sorts, they were 1% high and 2% for 50 bond lengths, and 1% high and 13% for 53 coordination numbers. No formation energy or thermal conductivity was compared. Those cases had ε∞ from VASP's finite field at one k-point, so the index and κ with our DFT code's ε∞ haven't been compared with measurements.", "properties": {"density": {"bar": "met", "least_change_taken_as_resolved": "12%"}, "Young's modulus": {"bar": "missed, with an error in a change of 21% (23% among films), against a bar of 11% and 64% for predicting no change", "least_change_taken_as_resolved": "26%"}, "refractive index": {"bar": "missed, with an error in a change of 4.1% among films, against a bar of 3.5% and 19% for predicting no change", "least_change_taken_as_resolved": "7%"}, "dielectric constant κ": {"bar": "missed, with an error in a change of 37% (45% among films), against a bar of 15% and 90% for predicting no change", "least_change_taken_as_resolved": "57%"}, "mean bond length": {"bar": "missed, with an error in a change of 2.7% among films, against a bar of 2% and 22% for predicting no change", "least_change_taken_as_resolved": "4%"}, "mean coordination number": {"bar": "missed, with an error in a change of 13% (15% among films), against a bar of 10% and 69% for predicting no change", "least_change_taken_as_resolved": "17%"}}}, "density_g_per_cm3": {"mean": 6.483, "standard_error": 0.049, "cells": 6}, "youngs_modulus_gpa": {"mean": 118.951, "standard_error": 3.441, "cells": 6}, "refractive_index": {"mean": 2.12, "standard_error": 0.014, "cells": 4}, "static_dielectric_constant": {"mean": 14.881, "standard_error": 0.793, "cells": 4}, "mean_coordination": {"mean": 5.576, "standard_error": 0.03, "cells": 6}, "mean_bond_length_angstrom": {"mean": 2.081, "standard_error": 0.002, "cells": 6}, "formation_energy_ev_per_atom": {"mean": -1.806, "standard_error": 0.006, "cells": 6}, "reuss_lower_bound_on_youngs_modulus_gpa": 109.659, "neighbours": {"Ga": {"O": {"number": 4.65, "median_distance_angstrom": 1.904}}, "In": {"O": {"number": 5.784, "median_distance_angstrom": 2.166}}, "O": {"Ga": {"number": 0.484, "median_distance_angstrom": 1.904}, "In": {"number": 1.326, "median_distance_angstrom": 2.166}, "Sn": {"number": 1.443, "median_distance_angstrom": 2.063}}, "Sn": {"O": {"number": 5.771, "median_distance_angstrom": 2.063}}}, "notes_on_the_results": {"remarks": ["1 of the 6 melts showed Bragg peaks at first, and ended amorphous only when cooled again, faster.", "HSE06's highest filled and lowest empty levels at Γ, which may be a defect's, lie 2.20, 2.45, 2.33, 2.23 eV apart in the cells. It puts the six levels on each side of the gap 1.11 eV further apart, on average, than r²SCAN does.", "No Tauc gap is given, since the fitted line ends below the cells' lowest transitions.", "The cells' own indices are 2.110, 2.083, 2.142, 2.143, and those cells' mean density is 6.466 g/cm³."]}, "run_times": ["melt and quench on the learned potential PET-MAD-S 1.6, 3 runs (98 to 103 atoms): 2,195 to 3,786 s each on 16 vCPUs (AMD EPYC, Intel Xeon).", "r²SCAN response to a field in our DFT code, 4 runs (98 to 103 atoms): 29 to 32 s each on one H100."]}